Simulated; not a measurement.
{"material": "amorphous SiO₂/largely crystalline HfO₂ with an oxide layer of 50% Al and 50% Dy", "family": "dipole layers between amorphous silica and largely crystalline hafnia", "design": {"dopant": "Al", "codopant": "Dy", "share": 50}, "added_cations_1e14_per_cm2": {"Al": 3.63, "Dy": 3.63}, "method": "Learned potentials made this structure. NEP89 quenched the two films, and PET-MAD relaxed them, and then, with every mass set to 25 u, melted the middle of the stack at 5000 K, held it at 3200 K for 4.5 ps, cooled it to 1400 K in 9 ps and then to 100 K, and relaxed it. r²SCAN in our DFT code at 500 eV (PAW, Γ point, dipole correction) then relaxed it for up to 12 steps, towards 0.12 eV/Å. Atoms tagged 0 stayed where the potentials put them, and those tagged 2 moved as one body. The undoped stacks' and crystalline oxides' values were calculated beforehand in our DFT code, with the same PAW files. A threshold shift is the vacuum step of a blank, which is the same stack with a layer of HfO₂, less this stack's. The learned potential is poor for open 4f shells, so it melted Y in place of Dy, and only the DFT relaxation tells the two apart. There Dy is trivalent, with its 4f electrons held in the core, so their levels are left out of the gap.", "check_against_measurements": "This method missed its check: for six elements, differences between mean shifts were 0.32 V off, where 0.25 was allowed and predicting no change gives 0.44. That supports a large change's direction, and not its size. The other quantities are unchecked. Measured with Al alone, in other stacks: +40 mV for each 10¹⁴/cm² (Suarez-Segovia et al., IEEE Electron Device Letters), and +0.12 V for 0.56 nm of its oxide (Zheng et al., IEEE Transactions on Electron Devices, 2022). Measured with Dy alone, in other stacks: about −0.25 V from a 1 nm cap, of which an unknown share reached the interface (Van Elshocht et al., Journal of Vacuum Science and Technology B 27, 209, 2009).", "limits": "There is no silicon channel, gate metal or fixed charge, and the layer was put at the interface by hand. The potentials have no explicit long-range electrostatics. PET-MAD's energies favour large dipoles more than r²SCAN's do, so it probably exaggerates differences between layers. The slab's free faces can set its gap. The melt's height is fixed by an assumed volume for each oxide, which the added thickness mostly repeats.", "note": "This is one small glass. Its step scatters from glass to glass by 0.6 to 1.2 V, depending on the layer, so only the mean of many is a prediction. A state's shares are as our DFT code divides it among the atoms, and another division would give other shares.", "caution": "Some of these results are doubtful; see the notes after them.", "zero_of_the_shifts": "The blank only adds HfO₂ to HfO₂, which should shift nothing, yet its vacuum step lies 0.26 ± 0.05 V from that of the stack with no layer, for an unknown cause. So the zero of these shifts is unsure by about that much, and those from the blank were mostly more negative than the measured ones. This layer's mean shift is negative from the blank and positive from the stack with no layer, so the calculation doesn't show which way it moves a threshold.", "threshold_shift_of_all_cells_V": {"mean": -0.203, "standard_error": 0.077, "cells": 127, "mean_from_the_stack_with_no_layer": 0.067}, "r2SCAN": {"vacuum_step_hafnia_less_silica_eV": -2.011, "slab_gap_eV": 4.128, "highest_filled_state_shares": {"O": 0.96, "Si": 0.04, "Hf": 0.0, "Dy": 0.0, "Al": 0.0}, "lowest_empty_state_shares": {"O": 0.4, "Si": 0.0, "Hf": 0.6, "Dy": 0.0, "Al": 0.0}, "threshold_shift_V": 1.06, "largest_force_left_eV_per_angstrom": 1.463, "dopants": {"Al": {"effective_coordination_number": 4.03, "oxygen_bond_angstrom": 1.77, "share_of_its_oxygens_on_Si": 0.53, "share_of_its_oxygens_on_Hf": 0.41}, "Dy": {"effective_coordination_number": 5.02, "oxygen_bond_angstrom": 2.249, "share_of_its_oxygens_on_Si": 0.39, "share_of_its_oxygens_on_Hf": 0.56}}, "Si_O_Si_bridges": 41, "oxygens_on_one_Si": 14, "O_O_bonds": 0}, "structure_from_the_learned_potentials": {"cell_angstrom": [10.5, 10.5, 29.0], "elements": "O O O O Si O O Si O O O Si O O Si O O Si O O O O O O O O O O Si O Si O Si O O Si O Si O O O O Si O Si O O Si O O Si Si Si O O Si O O O O O Si Si O Si Si O Si Si Si O O O O O O O O O O Hf Hf Hf Hf Hf O Hf O O Hf Hf O O O O O O O O Hf O O O Hf Hf O Hf O O Hf Hf O Hf O O Hf O O O O O O Hf O O Hf Hf Hf O O Hf Hf Hf O Hf O O O O O O O O O O O Dy O O O O O O O Dy O O Dy Al Al Al Dy O Al", "tags": "01000010101100001000110010110110011101110110101010101000111111100011011021212121222121112212122222112212122111122221211112211211211122221111122111111111111111111111", "positions_angstrom": [[1.927, 1.31, 7.793], [7.023, 9.251, 12.603], [3.949, 4.829, 6.022], [0.362, 1.265, 5.672], [1.901, 1.433, 6.16], [4.692, 8.739, 5.538], [4.474, 6.258, 11.811], [2.369, 4.428, 6.152], [1.084, 9.716, 13.495], [0.579, 6.617, 7.596], [1.008, 5.029, 11.616], [8.384, 6.931, 16.303], [9.398, 4.539, 7.373], [5.057, 4.369, 8.223], [8.849, 8.543, 6.218], [2.846, 0.21, 5.646], [0.87, 7.28, 12.561], [0.757, 1.27, 8.91], [10.086, 7.746, 5.497], [2.122, 8.178, 6.017], [9.431, 10.299, 12.003], [9.69, 3.235, 11.938], [7.41, 8.107, 5.585], [7.438, 3.297, 8.598], [5.363, 2.53, 10.128], [5.612, 6.641, 6.832], [4.704, 8.049, 9.845], [2.373, 6.874, 10.339], [5.364, 5.053, 6.792], [10.128, 1.27, 14.014], [6.319, 3.571, 14.514], [6.166, 9.104, 7.656], [8.04, 3.655, 7.121], [5.639, 4.35, 13.224], [10.351, 4.738, 9.607], [9.691, 8.74, 9.275], [9.86, 1.13, 8.105], [1.952, 8.379, 13.193], [6.124, 4.49, 15.883], [0.863, 2.386, 10.083], [2.357, 2.89, 5.599], [8.324, 9.099, 10.103], [5.907, 5.455, 12.034], [6.804, 4.389, 6.311], [10.024, 10.238, 13.485], [1.598, 4.3, 7.608], [4.776, 0.822, 12.122], [5.981, 8.136, 6.348], [7.187, 0.812, 11.025], [1.528, 5.65, 5.397], [5.584, 1.058, 10.776], [9.491, 1.085, 6.518], [6.067, 3.764, 9.392], [8.904, 10.156, 6.066], [3.611, 9.394, 7.844], [0.962, 7.053, 6.079], [3.153, 8.577, 12.097], [10.332, 7.418, 10.115], [6.989, 6.491, 12.573], [0.396, 9.946, 9.339], [6.349, 4.842, 10.583], [7.944, 9.942, 11.447], [3.742, 7.46, 11.008], [8.875, 8.168, 7.792], [4.966, 9.235, 8.735], [0.256, 5.11, 8.111], [6.548, 10.109, 16.031], [0.218, 3.75, 10.857], [3.306, 9.262, 6.245], [0.931, 6.626, 11.035], [5.155, 0.072, 9.567], [8.444, 2.309, 6.298], [2.652, 6.675, 23.541], [2.738, 2.908, 19.323], [2.648, 1.426, 23.544], [6.261, 8.103, 19.206], [6.15, 9.115, 23.599], [9.851, 0.36, 19.899], [4.397, 1.465, 21.589], [0.757, 5.586, 18.064], [9.65, 5.304, 22.069], [4.4, 2.718, 23.173], [0.901, 7.967, 23.171], [9.626, 4.288, 18.342], [7.899, 7.968, 23.171], [0.621, 3.074, 17.75], [0.941, 7.008, 19.47], [7.84, 3.16, 14.201], [7.899, 1.468, 21.588], [0.9, 2.717, 23.172], [0.994, 1.814, 19.482], [2.651, 9.116, 23.603], [2.53, 5.592, 16.062], [0.902, 4.189, 21.783], [0.896, 1.467, 21.587], [2.65, 3.867, 23.601], [9.649, 6.672, 23.541], [7.897, 6.718, 21.586], [4.423, 5.469, 17.886], [2.716, 9.55, 18.348], [6.148, 6.674, 23.541], [9.65, 3.863, 23.594], [2.759, 8.132, 19.768], [2.652, 0.054, 22.074], [9.903, 9.747, 18.195], [6.15, 1.425, 23.544], [6.15, 5.304, 22.07], [4.91, 2.69, 17.578], [9.522, 5.556, 19.946], [7.901, 6.97, 19.538], [4.458, 1.758, 19.468], [7.9, 9.441, 21.783], [6.15, 0.054, 22.073], [9.651, 9.112, 23.594], [6.151, 3.866, 23.598], [7.869, 1.759, 19.509], [4.398, 6.715, 21.584], [5.121, 8.271, 14.236], [9.726, 6.366, 15.694], [7.96, 3.205, 17.903], [6.207, 5.597, 19.817], [4.4, 4.189, 21.784], [4.4, 7.966, 23.171], [9.656, 0.324, 16.493], [6.162, 2.91, 19.686], [7.9, 2.718, 23.172], [6.07, 9.749, 18.008], [6.155, 4.226, 17.928], [4.4, 9.439, 21.784], [2.665, 5.636, 19.825], [2.469, 4.449, 17.727], [4.395, 6.844, 19.397], [9.652, 0.054, 22.071], [0.904, 9.44, 21.785], [2.65, 5.304, 22.071], [7.9, 4.19, 21.782], [4.232, 8.216, 17.603], [8.012, 5.945, 17.677], [6.048, 0.346, 19.919], [9.566, 8.093, 19.553], [0.219, 3.656, 14.695], [9.65, 1.422, 23.544], [0.899, 6.715, 21.587], [9.03, 9.334, 14.387], [8.531, 8.438, 17.04], [2.675, 0.361, 19.974], [4.991, 10.485, 14.043], [7.158, 7.147, 15.299], [9.661, 2.874, 19.794], [7.877, 0.137, 18.303], [3.292, 0.637, 15.403], [5.395, 2.229, 14.831], [2.417, 7.635, 14.535], [4.348, 0.295, 17.993], [4.253, 6.926, 15.707], [2.702, 3.033, 16.305], [1.017, 8.44, 17.954], [0.92, 5.736, 14.619], [9.478, 2.917, 13.656], [8.296, 9.888, 15.862], [4.122, 2.059, 16.064], [0.983, 1.708, 15.823], [1.212, 0.481, 17.933], [6.738, 7.822, 13.648]]}, "structure_after_r2SCAN": {"cell_angstrom": [10.5, 10.5, 29.0], "elements": "O O O O Si O O Si O O O Si O O Si O O Si O O O O O O O O O O Si O Si O Si O O Si O Si O O O O Si O Si O O Si O O Si Si Si O O Si O O O O O Si Si O Si Si O Si Si Si O O O O O O O O O O Hf Hf Hf Hf Hf O Hf O O Hf Hf O O O O O O O O Hf O O O Hf Hf O Hf O O Hf Hf O Hf O O Hf O O O O O O Hf O O Hf Hf Hf O O Hf Hf Hf O Hf O O O O O O O O O O O Dy O O O O O O O Dy O O Dy Al Al Al Dy O Al", "tags": "01000010101100001000110010110110011101110110101010101000111111100011011021212121222121112212122222112212122111122221211112211211211122221111122111111111111111111111", "positions_angstrom": [[1.927, 1.31, 7.793], [7.404, 9.584, 12.592], [3.949, 4.829, 6.022], [0.362, 1.265, 5.672], [1.901, 1.433, 6.16], [4.692, 8.739, 5.538], [4.598, 6.153, 11.7], [2.369, 4.428, 6.152], [1.514, 10.08, 12.599], [0.579, 6.617, 7.596], [1.194, 5.098, 11.546], [9.092, 7.396, 16.042], [9.398, 4.539, 7.373], [5.057, 4.369, 8.223], [8.849, 8.543, 6.218], [2.846, 0.21, 5.646], [1.188, 7.41, 12.38], [0.757, 1.27, 8.91], [10.086, 7.746, 5.497], [2.122, 8.178, 6.017], [9.599, 10.884, 11.688], [9.703, 3.47, 11.799], [7.41, 8.107, 5.585], [7.438, 3.297, 8.598], [5.318, 2.574, 10.093], [5.612, 6.641, 6.832], [4.907, 7.91, 9.681], [2.538, 6.828, 10.148], [5.364, 5.053, 6.792], [10.821, 1.643, 13.588], [6.814, 3.758, 14.396], [6.166, 9.104, 7.656], [8.04, 3.655, 7.121], [6.106, 4.41, 13.075], [10.385, 4.869, 9.62], [9.788, 8.77, 9.218], [9.86, 1.13, 8.105], [2.231, 8.658, 12.818], [6.868, 4.85, 15.599], [0.9, 2.45, 10.032], [2.357, 2.89, 5.599], [8.493, 9.176, 10.12], [6.125, 5.536, 11.898], [6.804, 4.389, 6.311], [10.546, 10.672, 12.97], [1.598, 4.3, 7.608], [5.005, 0.909, 12.168], [5.981, 8.136, 6.348], [7.244, 0.938, 10.756], [1.528, 5.65, 5.397], [5.62, 1.11, 10.715], [9.491, 1.085, 6.518], [6.083, 3.778, 9.361], [8.904, 10.156, 6.066], [3.611, 9.394, 7.844], [0.962, 7.053, 6.079], [3.504, 8.551, 11.834], [10.473, 7.482, 10.056], [7.111, 6.722, 12.298], [0.489, 9.983, 9.298], [6.509, 4.882, 10.467], [8.165, 10.236, 11.296], [3.937, 7.34, 10.822], [8.875, 8.168, 7.792], [4.966, 9.235, 8.735], [0.256, 5.11, 8.111], [7.315, 10.52, 15.732], [0.332, 3.842, 10.785], [3.306, 9.262, 6.245], [1.11, 6.668, 10.884], [5.067, 0.029, 9.648], [8.444, 2.309, 6.298], [3.422, 7.531, 23.166], [3.344, 3.727, 19.075], [3.418, 2.282, 23.169], [7.056, 8.922, 18.939], [6.92, 9.971, 23.225], [10.556, 1.172, 19.552], [5.167, 2.321, 21.215], [1.759, 6.259, 17.822], [10.42, 6.16, 21.695], [5.17, 3.575, 22.799], [1.671, 8.823, 22.797], [10.409, 5.165, 17.798], [8.669, 8.824, 22.796], [1.328, 3.814, 17.283], [1.813, 7.773, 19.093], [8.251, 3.106, 14.118], [8.669, 2.324, 21.214], [1.67, 3.573, 22.798], [1.64, 2.638, 19.122], [3.42, 9.972, 23.228], [3.154, 5.904, 15.487], [1.672, 5.045, 21.409], [1.666, 2.323, 21.213], [3.42, 4.723, 23.226], [10.419, 7.528, 23.167], [8.667, 7.574, 21.212], [5.071, 6.402, 17.432], [3.446, 10.442, 17.828], [6.918, 7.53, 23.167], [10.42, 4.719, 23.22], [3.511, 8.97, 19.308], [3.422, 0.91, 21.7], [10.632, 10.451, 17.872], [6.92, 2.282, 23.169], [6.92, 6.16, 21.696], [5.189, 3.778, 17.356], [10.257, 6.34, 19.497], [8.675, 7.75, 19.182], [5.14, 2.636, 19.176], [8.67, 10.297, 21.409], [6.92, 0.91, 21.699], [10.42, 9.968, 23.22], [6.92, 4.722, 23.224], [8.654, 2.574, 19.099], [5.168, 7.572, 21.21], [5.594, 8.504, 14.172], [10.409, 6.39, 15.912], [8.7, 3.99, 17.544], [6.905, 6.401, 19.487], [5.17, 5.045, 21.409], [5.17, 8.822, 22.797], [10.292, 0.801, 16.071], [6.893, 3.693, 19.227], [8.67, 3.575, 22.797], [6.822, 10.514, 17.748], [6.84, 5.021, 17.595], [5.17, 10.295, 21.41], [3.513, 6.504, 19.622], [3.322, 4.865, 17.218], [5.14, 7.673, 19.049], [10.422, 0.91, 21.697], [1.674, 10.296, 21.41], [3.42, 6.16, 21.696], [8.669, 5.046, 21.408], [5.045, 9.134, 17.342], [8.459, 6.633, 17.402], [6.773, 1.173, 19.573], [10.362, 8.871, 19.2], [0.532, 4.014, 14.439], [10.42, 2.278, 23.17], [1.669, 7.571, 21.212], [9.79, 9.696, 13.994], [9.362, 8.914, 16.688], [3.478, 1.174, 19.533], [5.636, 10.742, 14.046], [8.144, 7.598, 14.798], [10.413, 3.717, 19.354], [8.646, 0.864, 17.973], [3.844, 0.662, 15.628], [5.883, 2.459, 14.831], [2.53, 8.242, 14.336], [5.235, 1.31, 17.603], [4.28, 7.784, 15.623], [3.285, 3.319, 15.849], [1.817, 9.2, 17.508], [1.378, 5.99, 14.301], [9.83, 3.142, 13.477], [9.034, 10.238, 15.442], [4.665, 2.316, 16.055], [1.425, 2.234, 15.506], [1.799, 1.258, 17.608], [7.131, 8.027, 13.42]]}, "notes_on_the_results": {"known_limit": "Where our DFT code holds a lanthanide's 4f shell in the core, it uses pslibrary's PAW files with an added f projector. That projector was set by agreement with VASP, so a repeat in VASP isn't wholly independent. "}, "run_times": ["melt and quench of 2 cells with the learned potential PET-MAD, 64 runs (164 atoms): 2,225 to 6,183 s each on 4 vCPUs (AMD EPYC, Intel Xeon).", "r²SCAN relaxation in our DFT code, 128 runs (164 atoms): 113 to 864 s each on 16 vCPUs (AMD EPYC, Intel Xeon).", "HSE06 single point in our DFT code, 4 runs (164 atoms): 510 to 821 s each on 16 vCPUs (AMD EPYC, Intel Xeon)."]}